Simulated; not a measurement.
{"formula": "InSn2Sb3", "space_group": "I4/mmm", "property": "relaxed structure and formation energy", "method": {"name": "r²SCAN+rVV10", "program": "dft"}, "notes": ["A learned potential took the relaxation's first steps, and DFT finished it. No distortion of lower symmetry was looked for, except any that an order of spins or orbitals brings, so the crystal may be unstable against one.", "The values with spin–orbit coupling rest on a further run, with no atom moved. All the others leave it out.", "The hull is built from a list of measured and predicted phases of these elements, in the same method. Most of those were relaxed by a learned potential and then loosely by DFT, which in a few left the potential's cell as it was.", "The states at the Fermi level are averaged over about 0.1 eV.", "A label such as Sb1 counts that element's sites, in the structure's order.", "The formation energy is relative to fcc In, grey Sn and rhombohedral Sb.", "Our list of phases has no other structure of this formula, so none was compared."], "structure": {"cell": {"a": 4.308, "c": 18.235}, "sites": [["In", "2a", 0, 0, 0], ["Sn", "4e", 0, 0, 0.3327], ["Sb", "2b", 0, 0, 0.5], ["Sb", "4e", 0, 0, 0.1663]], "relaxed_in": "r²SCAN+rVV10", "before_relaxation": {"source": "a calculated one from the Alexandria database", "space_group": "I4/mmm", "cell": {"a": 4.339, "c": 18.71}, "sites": [["In", "2a", 0, 0, 0], ["Sn", "4e", 0, 0, 0.3335], ["Sb", "2b", 0, 0, 0.5], ["Sb", "4e", 0, 0, 0.1663]]}}, "values": {"formation_energy_eV_per_atom": -0.024, "energy_above_hull_meV_per_atom": 52, "cohesive_energy_eV_per_atom": 3.02, "band_gap_eV": 0.0, "states_at_fermi_level_per_eV_per_atom": 0.5, "unenhanced_sommerfeld_coefficient_mJ_per_K2_per_mol_of_atoms": 1.17, "density_g_per_cm3": 7.04, "volume_Å3_per_atom": 28.2, "magnetic_order": "none", "formation_energy_with_spin_orbit_eV_per_atom": -0.023, "band_gap_with_spin_orbit_eV": 0.0, "states_at_fermi_level_with_spin_orbit_per_eV_per_atom": 0.52, "dimensions_of_bonding": 3, "is_polar": false, "nearest_neighbours_Å": {"In–Sb": 3.03, "Sn–Sb": 3.03}, "neighbours": {"In": "6 Sb (2 at 3.03 and 4 at 3.05 Å) [octahedron]", "Sn": "6 Sb (1 at 3.03 and 5 at 3.05 Å) [octahedron]", "Sb1": "4 In at 3.05 Å and 2 Sn at 3.05 Å", "Sb2": "1 In at 3.03 Å and 5 Sn (1 at 3.03 and 4 at 3.05 Å)"}, "lowest_mixture_of_other_formulas": [{"formula": "SnSb", "space_group": "C2/m", "share_of_atoms": 0.667, "formation_energy_eV_per_atom": -0.014, "structure_is_by_analogy": true}, {"formula": "InSb", "space_group": "F-43m", "share_of_atoms": 0.333, "formation_energy_eV_per_atom": -0.201, "structure_is_from": "the Materials Project"}], "energy_above_that_mixture_meV_per_atom": 52}, "notes_on_the_results": {"notes": ["No moments survive from a start with parallel spins."], "on_the_method": {"known_error": "On compounds with a large volume per atom in our tests, it missed measured formation enthalpies by 0.06 eV per atom and volumes by 1.7% on average. Its competing phases and elements may have used any of our builds. Put on one zero, their energies agreed within 0.13 meV per atom in nine of ten, but about one magnetic run in fifty ended in another state."}}, "run_times": {"relaxation_and_ground_state": ["The learned potential PET-MAD, first guess at the structure, which DFT may not use (6 atoms): 9 s on 4 vCPUs (Intel Xeon).", "r²SCAN+rVV10 single point, 4 runs (6 atoms): from 8 s (512 k-points) to 11 s (243 k-points, light settings) on 4 vCPUs (AMD EPYC), summing to 39 s.", "r²SCAN+rVV10 relaxation (6 atoms, 243 k-points, 4 steps): 15 s on 4 vCPUs (AMD EPYC).", "r²SCAN+rVV10 relaxation (6 atoms, 512 k-points, 4 steps): 7 s on 16 vCPUs (AMD EPYC).", "r²SCAN+rVV10 single point with band energies (6 atoms, 243 k-points, bands at 127 k-points): 18 s on 4 vCPUs (AMD EPYC).", "r²SCAN+rVV10 single point with density of states (6 atoms, 147 k-points, 1,176-point k-mesh for the density of states): 21 s on 4 vCPUs (AMD EPYC).", "r²SCAN+rVV10+SOC single point with density of states (6 atoms, 147 k-points, 1,176-point k-mesh for the density of states): 12 s on 16 vCPUs (AMD EPYC).", "Together these used 12 vCPU-minutes."]}}